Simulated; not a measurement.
{"formula": "SrCaSn2O6", "space_group": "Pmc2_1", "property": "spontaneous polarisation and its reversal", "method": {"name": "r²SCAN, by the Berry phase along a path from a relaxed non-polar structure, at 0 K", "program": "The DFT code, with our own scripts for that structure, the path, the branch and the barrier", "known_error": "In our tests on 22 ferroelectric phases, the polarisation at 0 K was typically 28% from the one measured at finite temperature and usually too high, by half or more in all five with barriers under 5 meV per atom. At worst it was 6.6 times the measured one in SrBi₂Ta₂O₉ and 3.5 times in Sn₂P₂S₆, or 1.9 and 2.3 times other published values, which we took up only after seeing those misses. No measurement tests the barrier or the field."}, "notes": ["The polarisation is the change from the reference, a non-polar structure halfway to the reversed crystal, on the one branch that the Berry phase follows over 7 points of a path from there to the crystal, which are interpolated and not relaxed. It is the charge that this route carries, and one that moves other atoms, or turns whole molecules, can give another size or the opposite sign.", "The reference was relaxed with its symmetry held, and is given with its own axes, origin and order of sites.", "The reference is the top of the path. Another route could be easier.", "The ideal field comes from the path's steepest slope of the energy against the polarisation, with the whole crystal turning over at once. Real crystals switch at far lower fields, by moving the walls between domains, if they don't break down first.", "Of six far references that were found, DFT was given only the two that a learned potential, PET-OMat, chose after relaxing each itself. No value here is the potential's.", "References were sought only in the crystal's primitive cell. An antipolar order that needs a larger cell wasn't tried, and could lie far lower, even below the crystal.", "Where a cation has a lone pair, as Pb, Bi and Sn can, r²SCAN can greatly overstate the polar distortion, as it did in PbTiO₃ and Sn₂P₂S₆.", "The values leave out spin–orbit coupling.", "The remaining notes are on the crystal's structure and ground state.", "The gap in r²SCAN is typically 20 to 30% too narrow, by our tests."], "caution": "Some of these results are doubtful; see the notes after them.", "values": {"spontaneous_polarisation_μC_per_cm2": 4.0, "switching_barrier_upper_bound_meV_per_atom": 15.6, "polar_well_depth_upper_bound_meV_per_atom": 15.6, "ideal_switching_field_upper_bound_MV_per_cm": 75.4, "its_components_along_the_axes_μC_per_cm2": {"c": 4.0}, "quanta_between_branches_μC_per_cm2": {"c": 35.6}, "shifts_along_the_polarisation_Å": {"Sr": -0.2, "Ca": 0.29, "Sn": 0.02, "O1": 0.11, "O2": -0.19, "O3": -0.23, "O4": 0.27}, "reference_band_gap_eV": 2.8, "reference_energy_above_the_crystal_meV_per_atom": 15.6, "reference_structure": {"space_group": "Pmma", "cell": {"a": 5.68, "b": 7.984, "c": 5.692}, "sites": [["Sr", "2e", 0.25, 0, 0.238], ["Ca", "2f", 0.25, 0.5, 0.2666], ["Sn", "4k", 0.25, 0.2539, 0.752], ["O", "2e", 0.25, 0, 0.6689], ["O", "2f", 0.25, 0.5, 0.8536], ["O", "4g", 0, 0.2039, 0], ["O", "4h", 0, 0.3077, 0.5]]}}, "structure": {"cell": {"a": 8.005, "b": 5.616, "c": 5.712}, "sites": [["Sr", "2a", 0, 0.239, 0], ["Ca", "2b", 0.5, 0.2577, 0.0863], ["Sn", "4c", 0.2545, 0.2491, 0.5389], ["O", "2a", 0, 0.324, 0.5545], ["O", "2b", 0.5, 0.1536, 0.5022], ["O", "4c", 0.2125, 0.0443, 0.2457], ["O", "4c", 0.3022, 0.4547, 0.8321]], "relaxed_in": "r²SCAN", "starting_structure": "a calculated one from the Open Quantum Materials Database"}, "ground_state": {"method": "r²SCAN", "program": "dft", "energy_above_hull_meV_per_atom": 11, "magnetic_order": "none"}, "notes_on_the_results": {"notes": ["The shifts of the crystal's sites run from the reference to the crystal, and are measured from the mean of the O atoms. The largest shift in any direction is 0.37 Å, of O.", "The path has a gap at every point that was calculated.", "Another reference, in space group P4/mbm, lies 37.0 meV per atom above the crystal. Its unrelaxed path's barrier is 37.0 meV per atom. It gives the same polarisation.", "The search went on to far references, which take a large shear, or a shift of over 1.2 Å for some atom or 0.56 Å as a root mean square. Their paths' values are printed only for comparison, since a real crystal may well not switch by so long a route.", "A far one, in space group P2_1/c, lies 232 meV per atom above the crystal. Its unrelaxed path's barrier is 345 meV per atom, and it carries 67.3 μC/cm².", "A far one, in space group C222_1, lies 532 meV per atom above the crystal. Its unrelaxed path's barrier is 532 meV per atom, and it carries 4.0 μC/cm²."]}, "run_times": {"this_property": ["r²SCAN relaxation, 4 runs (20 atoms): from 27 s (32 k-points, 2 steps) to 41 s (36 k-points, 7 steps) on 4 vCPUs (Intel Xeon), summing to 2.4 min.", "r²SCAN relaxation, 2 runs (20 atoms, 36 k-points): 7 s (2 steps) and 18 s (9 steps) on 16 vCPUs (Intel Xeon).", "r²SCAN single point, 3 runs (20 atoms): from 20 s (150 k-points) to 34 s (128 k-points) on 4 vCPUs (Intel Xeon), summing to 82 s.", "r²SCAN single point (20 atoms, 140 k-points): 11 s on 16 vCPUs (Intel Xeon).", "r²SCAN single point with band energies, 4 runs (20 atoms): from 9 s (36 k-points, bands at 43 k-points) to 21 s (32 k-points, bands at 58 k-points) on 16 vCPUs, summing to 51 s.", "r²SCAN single point with band energies, 6 runs (20 atoms): from 10 s (36 k-points, bands at 3 k-points) to 38 s (32 k-points, bands at 25 k-points) on 4 vCPUs (Intel Xeon), summing to 2.0 min.", "r²SCAN single point with Berry-phase polarisation, 16 runs (20 atoms): from 19 s (75 k-points) to 50 s (144 k-points) on 4 vCPUs (Intel Xeon), summing to 8.7 min.", "r²SCAN single point with Berry-phase polarisation, 19 runs (20 atoms): from 8 s (5×5×5 k-mesh) to 32 s (144 k-points) on 16 vCPUs, summing to 5.5 min.", "The learned potential PET-OMat, screening of polarisation-switching paths (20 atoms, 6 paths): 39 s on 4 vCPUs (AMD EPYC).", "Together these used 2.9 vCPU-hours."]}}